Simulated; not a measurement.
{"material": "amorphous In₉₃Zn₇ oxide", "family": "amorphous oxide semiconductors", "design": {"base": "In", "second": "Zn", "second_percent": 7, "third": null, "third_percent": 0, "fourth": null, "fourth_percent": 0}, "nominal_atomic_percent": {"In": 37.73, "O": 59.43, "Zn": 2.84}, "method": "One cell of this glass, which learned potentials quenched from the melt and DFT then relaxed. One cell's values scatter about the glass's. Springs kept the hot anions from pairing. So fast a quench leaves more disorder than a real glass has, and the composition may really crystallise or unmix. VASP then calculated the cells in r²SCAN+rVV10 at one k-point, without spin. A learned potential proposes how the ions follow a strain or a field, and directions in which it slides are pinned. That can leave one cell's modulus a fifth too high. The moduli are Voigt's averages, an upper bound. Neighbours are counted within 1.32 times the cation's usual distance to its three nearest anions, and their means are over the cations. The mean bond length averages each kind of bond's median. The formation energy is from the elements' crystals and molecules, with no correction. The electrons' responses are plain r²SCAN's. The spectrum is of independent electrons on a finer mesh, with the empty bands raised by HSE06's shift. Tauc's line is fitted where α is 30,000 to 200,000 per cm, and no gap is given where it ends well below the cells' lowest transitions. The index is at 633 nm, from ε∞ in a finite field, with that spectrum's dispersion.", "check_against_measurements": {"summary": "Against measurements on dense films and bulk glasses of oxides and oxynitrides, this method's mean error, and its root-mean-square error in a change, were: density 1% low and 5% (45 cases); Young's modulus 18% low and 21% (29 cases); index 1% high and 3% (34 cases); dielectric constant κ 3% low and 37% (76 cases); Tauc gap 13% low and 23% (31 cases, and 1 with no value). Over amorphous materials of all sorts, they were 1% high and 2% for 50 bond lengths, and 1% high and 13% for 53 coordination numbers. No formation energy or thermal conductivity was compared.", "properties": {"density": {"bar": "met", "least_change_taken_as_resolved": "12%"}, "Young's modulus": {"bar": "missed, with an error in a change of 21% (23% among films), against a bar of 11% and 64% for predicting no change", "least_change_taken_as_resolved": "26%"}, "refractive index": {"bar": "missed, with an error in a change of 4.1% among films, against a bar of 3.5% and 19% for predicting no change", "least_change_taken_as_resolved": "7%"}, "dielectric constant κ": {"bar": "missed, with an error in a change of 37% (45% among films), against a bar of 15% and 90% for predicting no change", "least_change_taken_as_resolved": "57%"}, "mean bond length": {"bar": "missed, with an error in a change of 2.7% among films, against a bar of 2% and 22% for predicting no change", "least_change_taken_as_resolved": "4%"}, "mean coordination number": {"bar": "missed, with an error in a change of 13% (15% among films), against a bar of 10% and 69% for predicting no change", "least_change_taken_as_resolved": "17%"}}}, "atoms_in_the_cell": {"In": 38, "O": 59, "Zn": 2}, "density_g_per_cm3": 6.653, "youngs_modulus_gpa": 95.548, "mean_coordination": 5.5, "mean_bond_length_angstrom": 2.151, "formation_energy_ev_per_atom": -1.746, "bulk_modulus_gpa": 96.588, "shear_modulus_gpa": 35.782, "failures": [], "structure_from_the_learned_potential": {"cubic_cell_side_angstrom": 11.104, "positions_angstrom": {"In": [[10.065, 6.428, 7.631], [10.44, 8.419, 5.435], [1.747, 10.126, 0.189], [2.974, 2.166, 4.442], [1.413, 2.125, 10.467], [4.697, 10.934, 10.336], [1.131, 5.338, 4.522], [10.34, 2.98, 5.335], [8.565, 6.015, 4.295], [2.057, 4.925, 1.093], [4.154, 2.364, 1.476], [7.555, 6.329, 9.621], [4.64, 4.979, 10.172], [10.503, 7.388, 10.632], [0.796, 7.765, 2.637], [3.408, 10.256, 3.197], [0.397, 0.048, 4.94], [10.005, 1.433, 8.538], [0.495, 1.994, 2.43], [2.481, 8.508, 6.142], [5.608, 0.607, 7.387], [2.337, 1.052, 7.431], [5.236, 6.979, 7.152], [6.799, 5.64, 1.439], [10.076, 4.929, 1.697], [7.585, 3.692, 7.058], [8.323, 0.178, 5.177], [7.802, 9.513, 8.4], [6.929, 3.331, 3.871], [8.812, 8.994, 2.453], [1.18, 4.374, 8.071], [4.29, 7.857, 0.848], [4.382, 3.615, 6.944], [6.399, 0.134, 2.429], [6.947, 2.14, 10.198], [4.289, 5.391, 3.842], [9.534, 10.939, 0.058], [5.865, 8.272, 3.829]], "O": [[7.976, 10.527, 1.288], [10.111, 1.288, 3.955], [3.267, 7.387, 7.646], [0.484, 6.37, 1.005], [3.252, 3.592, 11.053], [6.22, 2.494, 8.182], [1.279, 7.491, 4.775], [3.644, 9.209, 10.561], [2.79, 3.137, 8.217], [9.033, 2.033, 6.795], [8.547, 4.14, 5.191], [0.305, 0.636, 0.695], [2.319, 8.963, 1.884], [8.931, 1.725, 10.349], [1.801, 0.506, 3.473], [0.88, 0.496, 8.872], [5.155, 5.157, 8.172], [4.072, 1.616, 6.146], [0.09, 4.872, 6.354], [0.093, 3.035, 9.14], [3.132, 6.342, 10.843], [5.986, 3.835, 5.666], [0.585, 6.085, 9.071], [5.713, 1.246, 0.591], [6.443, 4.099, 10.835], [7.215, 1.364, 3.917], [0.969, 8.751, 9.938], [1.143, 2.001, 5.825], [5.548, 6.625, 5.146], [8.916, 7.161, 5.978], [2.482, 3.007, 2.58], [2.401, 5.912, 2.91], [7.644, 7.277, 2.894], [1.756, 10.401, 6.343], [2.935, 0.827, 0.152], [0.4, 3.511, 0.861], [6.57, 11.032, 9.381], [9.557, 10.466, 9.057], [5.917, 6.692, 10.925], [7.055, 10.501, 6.664], [6.578, 7.846, 8.37], [8.152, 4.529, 2.589], [3.919, 0.154, 8.435], [8.818, 6.05, 0.301], [8.503, 5.072, 8.252], [10.636, 9.311, 3.579], [0.328, 8.144, 7.232], [5.082, 6.721, 2.412], [10.225, 8.987, 0.879], [5.332, 3.956, 2.626], [4.472, 0.998, 3.133], [10.417, 6.358, 3.396], [7.405, 9.781, 3.895], [9.113, 7.737, 9.095], [5.141, 9.504, 2.118], [4.048, 9.07, 4.778], [3.074, 4.328, 5.234], [9.928, 10.38, 6.129], [0.001, 3.808, 3.54]], "Zn": [[2.25, 7.383, 9.328], [0.222, 9.731, 8.338]]}}, "structure_relaxed_by_dft": {"cubic_cell_side_angstrom": 11.072, "positions_angstrom": {"In": [[10.041, 6.406, 7.615], [10.408, 8.389, 5.413], [1.735, 10.094, 0.169], [2.96, 2.169, 4.43], [1.419, 2.129, 10.432], [4.687, 10.883, 10.316], [1.132, 5.339, 4.51], [10.306, 2.983, 5.323], [8.506, 6.007, 4.301], [2.05, 4.905, 1.098], [4.144, 2.35, 1.468], [7.522, 6.322, 9.591], [4.617, 4.956, 10.131], [10.48, 7.352, 10.6], [0.788, 7.765, 2.618], [3.403, 10.236, 3.191], [0.392, 0.044, 4.916], [9.97, 1.43, 8.517], [0.488, 1.996, 2.415], [2.473, 8.481, 6.136], [5.581, 0.587, 7.362], [2.327, 1.039, 7.419], [5.235, 6.961, 7.118], [6.776, 5.616, 1.426], [10.041, 4.924, 1.704], [7.549, 3.681, 7.036], [8.308, 0.181, 5.173], [7.787, 9.485, 8.369], [6.907, 3.315, 3.85], [8.797, 8.952, 2.446], [1.191, 4.365, 8.043], [4.26, 7.829, 0.851], [4.372, 3.596, 6.931], [6.389, 0.131, 2.416], [6.923, 2.13, 10.161], [4.282, 5.37, 3.834], [9.512, 10.91, 0.063], [5.853, 8.251, 3.812]], "O": [[7.948, 10.466, 1.267], [10.076, 1.295, 3.942], [3.264, 7.342, 7.622], [0.482, 6.349, 1.02], [3.234, 3.565, 11.008], [6.181, 2.485, 8.148], [1.288, 7.484, 4.746], [3.626, 9.157, 10.505], [2.792, 3.12, 8.222], [8.987, 2.013, 6.771], [8.517, 4.132, 5.184], [0.307, 0.637, 0.694], [2.327, 8.944, 1.871], [8.906, 1.732, 10.333], [1.798, 0.513, 3.458], [0.886, 0.487, 8.873], [5.159, 5.143, 8.14], [4.055, 1.605, 6.129], [0.084, 4.865, 6.337], [0.086, 3.032, 9.095], [3.115, 6.31, 10.817], [5.953, 3.832, 5.63], [0.583, 6.056, 9.062], [5.71, 1.239, 0.595], [6.417, 4.082, 10.8], [7.217, 1.357, 3.89], [0.956, 8.721, 9.901], [1.129, 1.997, 5.819], [5.575, 6.592, 5.122], [8.87, 7.158, 5.98], [2.473, 3.015, 2.57], [2.407, 5.904, 2.9], [7.613, 7.25, 2.866], [1.765, 10.378, 6.309], [2.942, 0.814, 0.175], [0.388, 3.501, 0.843], [6.556, 11.002, 9.352], [9.53, 10.439, 9.037], [5.885, 6.677, 10.891], [7.035, 10.46, 6.637], [6.538, 7.843, 8.36], [8.127, 4.504, 2.578], [3.9, 0.126, 8.418], [8.79, 6.029, 0.294], [8.462, 5.069, 8.22], [10.615, 9.325, 3.575], [0.342, 8.102, 7.202], [5.065, 6.705, 2.409], [10.232, 8.95, 0.895], [5.311, 3.944, 2.603], [4.471, 1.009, 3.142], [10.362, 6.375, 3.409], [7.401, 9.745, 3.891], [9.087, 7.723, 9.068], [5.124, 9.485, 2.1], [4.047, 9.041, 4.772], [3.057, 4.327, 5.241], [9.91, 10.346, 6.138], [11.072, 3.817, 3.523]], "Zn": [[2.263, 7.374, 9.31], [0.202, 9.696, 8.301]]}}, "run_times": ["melt and quench on the learned potential PET-MAD-S 1.6 (with VASP's single points, to correct its pressure) (101 atoms): 4,298 s on 16 vCPUs (AMD EPYC).", "r²SCAN+rVV10 relaxation in VASP, 6 runs (99 to 101 atoms): 712 to 2,073 s each on 16 vCPUs (AMD EPYC, Intel Xeon).", "r²SCAN response to a field in VASP, 4 runs (101 atoms): 1,720 to 2,925 s each on 16 vCPUs (AMD EPYC, Intel Xeon).", "r²SCAN+rVV10 force constants in VASP, 4 runs (101 atoms): 1,289 to 2,471 s each on 16 vCPUs (AMD EPYC, Intel Xeon).", "r²SCAN+rVV10 elastic constants in VASP, 6 runs (99 to 101 atoms): 3,035 to 4,182 s each on 16 vCPUs (AMD EPYC).", "HSE06 levels in VASP, 4 runs (101 atoms): 290 to 356 s each on 16 vCPUs (AMD EPYC, Intel Xeon).", "r²SCAN optical spectrum in VASP, 4 runs (101 atoms): 1,306 to 1,741 s each on 16 vCPUs (AMD EPYC, Intel Xeon).", "melt and quench on the learned potential PET-MAD-S 1.6, 4 runs (99 to 101 atoms): 9,926 to 15,269 s each on 4 vCPUs (AMD EPYC).", "melt and quench on the learned potential PET-MAD-S 1.6 (101 atoms): 4,643 s on 16 vCPUs (AMD EPYC)."]}